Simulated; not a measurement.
{"formula": "FeNi3", "space_group": "Pm-3m", "property": "plasma frequency and Fermi velocity", "method": {"name": "r²SCAN", "program": "The DFT code and BoltzTraP2 26.3.1", "known_error": "In our tests on 28 metals, its plasma frequencies missed the measured ones by 13% in the median and were mostly too high, most of all in the magnets Fe and FeSn, at 1.7 and 2.6 times the measured."}, "notes": ["BoltzTraP2 interpolated the bands from 1015 irreducible k-points. The sums over the Fermi surface are at 300 K, without spin–orbit coupling. The plasma frequency is Drude's, unscreened. All electrons are taken to have one mean free path λ, which isn't calculated. Correlations that make electrons heavier are left out.", "These are the figures of the magnetic order that is given, and can change much with that order.", "The remaining notes are on the crystal's structure and ground state.", "r²SCAN can give a metal moments that are too large, or that the real one lacks, and can choose the wrong order."], "structure": {"cell": {"a": 3.514}, "sites": [["Fe", "1a", 0, 0, 0], ["Ni", "3c", 0, 0.5, 0.5]], "relaxed_in": "r²SCAN", "starting_structure": "a measured one from the Crystallography Open Database"}, "values": {"plasma_frequency_eV": 6.97, "rms_fermi_velocity_1e5_m_per_s": 5.8, "resistivity_times_mean_free_path_1e-16_ohm_m2": 8.19, "spin_polarisation_of_current_percent": 72}, "ground_state": {"method": "r²SCAN", "program": "dft", "energy_above_hull_meV_per_atom": 0, "magnetic_order": "ferromagnetic"}, "notes_on_the_results": {"notes": ["The mean plasma frequency is 6.46 eV for the majority spin and 2.61 eV for the minority spin, which add in squares. In these sums the two spins have 0.13 and 0.47 states per eV and atom, with root-mean-square velocities of 11.5 and 2.46 × 10⁵ m/s. With one relaxation time, the current's spin polarisation is 72%, in favour of the majority spin."]}, "run_times": {"this_property": ["r²SCAN single point with band energies, 6 runs (4 atoms, 5,324 k-points, spin-polarised): from 24 s (bands at 168 k-points) to 89 s (bands at 408 k-points) on 4 vCPUs, summing to 7.1 min.", "r²SCAN single point with band energies, 2 runs (4 atoms, 5,324 k-points, spin-polarised): 10 s (bands at 507 k-points) and 27 s (bands at 508 k-points) on 16 vCPUs (AMD EPYC).", "BoltzTraP2, band interpolation and Boltzmann transport, 4 runs (4 atoms, 11 bands): from 21 s (168 irreducible k-points) to 35 s (1,015 irreducible k-points) on 4 vCPUs (AMD EPYC), summing to 1.7 min.", "Together these used 45 vCPU-minutes."]}}